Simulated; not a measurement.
{"formula": "CaVSeO6", "space_group": "P-31c", "property": "phonon spectrum", "method": {"name": "harmonic phonons by finite displacements in r²SCAN", "program": "Our DFT code for the forces and phonopy 4.13 for the interpolation, with our own scripts for the force constants and sums", "known_error": "In our tests of r²SCAN, 11 of 136 crystals with a measured structure had an imaginary mode, and in 7 crystals whose lowest mode was at 20i to 73i cm⁻¹, VASP's lay within 9 cm⁻¹ of it."}, "notes": ["The force constants are from frozen waves at 8 distinct wavevectors, on a superlattice that is at least 9 Å across.", "Its magnetic state has less symmetry than its space group, as has any distortion that comes with it, which can split modes, and where it makes two kinds of one named point, the softer is listed.", "The LO–TO splitting is from Born charges and ε∞ found by perturbation theory in our DFT code with PBEsol+U, on the crystal as relaxed in PBEsol+U, with a U of 2.4 eV on V, so the longitudinal modes and the highest frequency are less sure than the rest.", "The zone's boundary is listed only where a wave doubles the cell.", "A negative frequency is an imaginary one.", "The remaining notes are on the crystal's structure and ground state.", "r²SCAN can choose the wrong magnetic order, or give one to a crystal that really has none."], "caution": "Some of these results are doubtful; see the notes after them.", "values": {"has_imaginary_modes": true, "most_imaginary_frequency_cm-1": -49, "most_imaginary_at": "M", "highest_frequency_cm-1": 757, "optical_frequencies_at_gamma_cm-1": [79, 79, 126, 160, 162, 175, 178, 182, 183, 197, 218, 229, 238, 249, 277, 282, 291, 304, 307, 328, 339, 350, 351, 363, 365, 371, 374, 436, 441, 446, 450, 521, 526, 527, 532, 545, 552, 553, 559, 571, 574, 621, 624, 664, 687, 690, 694, 696, 712, 714, 756], "frequencies_at_zone_boundary_cm-1": {"M": [-49, 21, 81, 92, 99, 132, 151, 162, 167, 172, 176, 192, 201, 215, 228, 236, 238, 246, 250, 254, 270, 294, 329, 333, 346, 351, 410, 411, 417, 425, 442, 447, 463, 463, 494, 497, 560, 564, 568, 572, 583, 602, 611, 613, 620, 626, 636, 642, 676, 692, 696, 699, 707, 715], "L": [-39, -26, 91, 95, 109, 118, 148, 153, 167, 173, 184, 197, 198, 210, 230, 230, 239, 248, 253, 254, 279, 284, 331, 331, 348, 349, 411, 412, 421, 422, 443, 445, 462, 464, 494, 496, 563, 564, 569, 570, 590, 591, 609, 610, 624, 625, 639, 640, 685, 686, 697, 697, 709, 711], "A": [52, 52, 52, 52, 87, 87, 172, 172, 174, 174, 180, 180, 227, 227, 238, 238, 242, 242, 306, 306, 317, 317, 333, 333, 350, 350, 368, 368, 370, 370, 441, 441, 445, 445, 523, 523, 529, 529, 549, 549, 555, 555, 576, 576, 623, 623, 691, 691, 693, 693, 713, 713, 756, 756]}, "dispersion_cm-1": {"(ζ, 0, 0)": {"ζ = 0": [0, 0, 0, 79, 79, 126, 160, 162, 176, 178, 183, 196, 198, 218, 229, 238, 249, 277, 282, 291, 307, 308, 329, 339, 350, 360, 364, 371, 374, 400, 437, 446, 450, 500, 526, 526, 532, 539, 551, 553, 559, 570, 574, 621, 624, 656, 664, 687, 690, 694, 696, 712, 714, 756], "ζ = 1/4*": [45, 67, 75, 105, 120, 139, 150, 154, 167, 174, 183, 183, 191, 213, 216, 230, 240, 245, 252, 262, 297, 311, 333, 338, 348, 355, 390, 398, 407, 419, 441, 447, 467, 475, 510, 516, 543, 554, 557, 563, 574, 578, 586, 618, 624, 641, 650, 681, 684, 695, 696, 704, 712, 722], "ζ = 1/2": [-48, 19, 81, 92, 99, 132, 151, 162, 167, 172, 176, 192, 201, 215, 228, 236, 238, 246, 250, 254, 270, 294, 329, 333, 346, 351, 410, 411, 417, 425, 442, 447, 463, 463, 494, 497, 560, 564, 568, 572, 583, 602, 611, 613, 620, 626, 636, 642, 676, 692, 696, 699, 707, 715]}, "(ζ, ζ, 0)": {"ζ = 0": [0, 0, 0, 79, 79, 126, 160, 162, 175, 178, 182, 196, 197, 218, 229, 238, 249, 278, 282, 291, 307, 314, 336, 339, 350, 356, 365, 371, 374, 400, 439, 446, 450, 502, 523, 526, 532, 541, 548, 553, 559, 570, 574, 621, 622, 653, 664, 687, 690, 694, 696, 712, 714, 756], "ζ = 1/3*": [-54, -35, 113, 121, 124, 126, 152, 154, 164, 167, 197, 199, 205, 210, 226, 227, 232, 238, 255, 258, 289, 295, 321, 326, 368, 370, 386, 386, 403, 406, 439, 451, 490, 492, 499, 500, 511, 511, 579, 581, 608, 609, 613, 615, 623, 627, 634, 642, 675, 677, 700, 700, 709, 718], "ζ = 3/8*": [-60, -46, 106, 119, 127, 129, 150, 157, 159, 168, 196, 198, 204, 210, 223, 230, 232, 241, 253, 258, 283, 298, 323, 330, 365, 367, 387, 389, 407, 410, 437, 449, 485, 487, 498, 500, 518, 519, 574, 586, 601, 607, 614, 616, 621, 630, 633, 642, 674, 679, 700, 700, 708, 717], "ζ = 1/2": [-49, 21, 81, 92, 99, 132, 151, 162, 167, 172, 176, 192, 201, 215, 228, 236, 238, 246, 250, 254, 270, 294, 329, 333, 346, 351, 410, 411, 417, 425, 442, 447, 463, 463, 494, 497, 560, 564, 568, 572, 583, 602, 611, 613, 620, 626, 636, 642, 676, 692, 696, 699, 707, 715]}, "(0, 0, ζ)": {"ζ = 0": [0, 0, 0, 79, 79, 126, 160, 162, 178, 179, 183, 183, 218, 226, 229, 238, 249, 277, 282, 304, 307, 328, 331, 339, 350, 351, 363, 365, 371, 374, 436, 441, 446, 450, 521, 526, 527, 532, 545, 552, 553, 559, 574, 579, 621, 624, 687, 690, 694, 696, 712, 714, 750, 756], "ζ = 1/4*": [27, 27, 47, 71, 71, 116, 164, 166, 178, 178, 180, 182, 220, 230, 232, 235, 246, 260, 299, 306, 307, 327, 329, 337, 350, 351, 365, 367, 370, 373, 437, 442, 444, 448, 522, 525, 528, 531, 546, 552, 553, 558, 574, 578, 621, 624, 688, 691, 693, 695, 712, 713, 753, 757], "ζ = 1/2": [52, 52, 52, 52, 87, 87, 172, 172, 174, 174, 180, 180, 227, 227, 238, 238, 242, 242, 306, 306, 317, 317, 333, 333, 350, 350, 368, 368, 370, 370, 441, 441, 445, 445, 523, 523, 529, 529, 549, 549, 555, 555, 576, 576, 623, 623, 691, 691, 693, 693, 713, 713, 756, 756]}}, "density_of_states": {"bin_width_cm-1": 40, "percent_of_modes": [1, 3, 4, 6, 9, 8, 6, 4, 5, 4, 6, 5, 4, 4, 8, 7, 4, 10, 1], "percent_imaginary": 0.9}, "mean_frequency_cm-1": null, "zero_point_energy_meV_per_atom": null, "vibrational_entropy_J_per_K_mol_atoms": null, "isochoric_heat_capacity_J_per_K_mol_atoms": null}, "structure": {"cell": {"a": 4.958, "c": 9.994}, "sites": [["Ca", "2b", 0, 0, 0], ["V", "2c", "1/3", "2/3", 0.25], ["Se", "2d", "2/3", "1/3", 0.25], ["O", "12i", 0.0164, 0.3907, 0.6464]], "relaxed_in": "r²SCAN", "starting_structure": "a calculated one from the Alexandria database"}, "ground_state": {"method": "r²SCAN", "program": "our DFT code", "energy_above_hull_meV_per_atom": 140, "magnetic_order": "antiferromagnetic"}, "notes_on_the_results": {"notes": ["There are imaginary modes at 4 of the 8 wavevectors that were calculated. The lowest calculated mode is 49i cm⁻¹ at M. It has 40% of its kinetic energy on Se, 29% on V and 25% on O. So the crystal would distort at 0 K, unless zero-point motion prevents it. Heat can make such a structure stable, which harmonic phonons can't show. The interpolation between the waves goes down to 76i cm⁻¹, which may be its own error.", "The optical frequencies at Γ are without the shift of the longitudinal modes, which takes none above the highest.", "The sums over the modes don't count as values, since they need every mode to be real. With every imaginary mode, which is 0.9% of all, taken as a real one of the same size, the sums over the zone give a mean frequency of 393 cm⁻¹, a zero-point energy of 73.1 meV per atom, and at 298 K an entropy of 17.6 and a heat capacity of 18.2 J/(K·mol of atoms).", "The forces are those of its calculated antiferromagnetic order at 0 K.", "The dispersion's lines are in the reciprocal axes of the conventional cell, and run from Γ up to the wave that doubles the primitive cell. A point with * is interpolated, which is least sure for the lowest branches, and can make a real mode imaginary. At ζ = 0 the longitudinal modes have their shift for that direction. On a superlattice under 10 Å across, a low mode with * can be off by half or more, as one was in our test of HfVGe. A mode with * that lies below the lowest calculated one may be the interpolation's own error. The moments make some equivalent directions unlike. Each line is only one of those, and its indices don't say which. Here the interpolation may well make the lowest modes too soft.", "The remaining notes are on the crystal's structure and ground state.", "In its magnetic order, a distortion strains the crystal by up to 0.2%, which is averaged out in the structure that is given.", "Without a U, the gap in r²SCAN of a compound with moments on an open d shell can be several times too narrow."]}, "run_times": {"this_property": ["Our DFT code, r²SCAN single point, 259 runs (spin-polarised): from 51 s (36 atoms, 160 k-points) to 9.7 min (72 atoms, 80 k-points) on 16 vCPUs, summing to 15 h.", "Our DFT code, PBEsol+U single point, 3 runs (36 atoms, spin-polarised): from 14 s (24 k-points) to 68 s (100 k-points) on 16 vCPUs (Intel Xeon), summing to 97 s.", "Our DFT code, PBEsol+U search for the lowest filling of the orbitals (36 atoms, 9 k-points, spin-polarised, light settings): 3.0 min on 4 vCPUs (Intel Xeon).", "Our DFT code, PBEsol+U relaxation (36 atoms, 24 k-points, spin-polarised, 6 steps): 40 s on 16 vCPUs (Intel Xeon).", "Our DFT code, PBEsol+U single point with band energies, 3 runs (36 atoms, 100 k-points, spin-polarised): from 62 s (bands at 30 k-points) to 2.4 min (bands at 125 k-points) on 16 vCPUs (Intel Xeon), summing to 5.3 min.", "Our DFT code, PBEsol+U DFPT permittivity and Born charges with their ground state (36 atoms, 60 k-points, further k-points of its own for the field's response, spin-polarised): 3.1 min on 16 vCPUs (Intel Xeon).", "phonopy, phonon spectrum and thermal properties from given force constants (18 atoms): 11 s on 4 vCPUs (AMD EPYC).", "phonopy, phonon density of states from given force constants (18 atoms): 6 s on 4 vCPUs (AMD EPYC).", "phonopy, phonon dispersion from given force constants (18 atoms): 2 s on 4 vCPUs (AMD EPYC).", "Together these used 239 vCPU-hours."]}}